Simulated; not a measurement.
{"formula": "MnCo5Al4", "space_group": "P4/mmm", "property": "optical response and colour of a metal", "method": {"name": "r²SCAN", "program": "dft", "known_error": "In our tests on 21 metals, its reflectance near 633 nm missed the measured one by 4 percentage points in the median, but by 19 to 28 in copper, TiN and AuAl₂, and in an earlier test by 38 in VN."}, "notes": ["The spectrum is that of independent particles, without local fields or spin–orbit coupling. The free electrons' damping isn't calculated, but taken as 0.1 eV. The transitions between bands are smeared by 0.1 eV, and their lifetimes, which would smooth peaks and dips, are left out.", "A reflectance is a flat surface's at normal incidence, and the colour is that of its mirror reflection in daylight. They and ε are means over polarisations. The film is free-standing and has that mean ε, and the sunlight is AM1.5G. The sphere is far smaller than the wavelength, and a value for a range is a mean over photon energy.", "These are the figures of the magnetic order that is given, and can change much with that order. The plasma energy and colour can be far off if the moments are false.", "The lowest plasmon is taken as the first energy at which ε₁ rises through zero with an ε₂ under 2, or under 5 if that zero is sharp. The strongest peak of energy loss can lie far higher. Over 8 eV ε₁ often grazes zero, so the plasmon can be many eV wide, and another zero could have counted. Its energy hasn't been tested against measurement.", "The remaining notes are on the crystal's structure and ground state.", "r²SCAN puts the magnetic metals Cr, Fe and Co too low in energy beside many of their compounds, so one that has been made can seem unstable, most of all where that element is among its competing phases.", "r²SCAN can give a metal moments that are too large, or that the real one lacks, and can choose the wrong order."], "caution": "The crystal's structure or ground state is in some doubt; see the notes after the results.", "values": {"unscreened_plasma_energy_of_free_electrons_eV": 3.28, "least_unscreened_plasma_energy_over_polarisations_eV": 2.51, "polarisation_of_plasmon_and_onset": "across c", "lowest_plasmon_eV": 18.51, "interband_onset_eV": null, "reflectance_percent": {"450 nm": 45, "550 nm": 45, "633 nm": 46, "650 nm": 47}, "permittivity_at_633_nm": {"ε1": 2.3, "ε2": 15}, "interband_ε2": {"0.5 eV": 36, "0.75 eV": 37, "1 eV": 28, "1.25 eV": 28, "1.5 eV": 21, "2 eV": 14, "3 eV": 13, "5 eV": 9.9}, "colour_CIELAB": {"L*": 73, "a*": 1, "b*": 0, "C*": 1}, "sunlight_absorbed_by_an_opaque_piece_percent": 48, "daylight_through_a_10_nm_film_percent": 31, "width_of_hyperbolic_range_eV": 0.0, "absorption_of_a_small_sphere_in_water_um2_per_um3": {"400 to 700 nm": 15, "700 to 1350 nm": 6.0}, "mean_interband_ε2_from_800_to_2500_nm": 30}, "structure": {"cell": {"a": 2.844, "c": 14.126}, "sites": [["Mn", "1a", 0, 0, 0], ["Co", "1d", 0.5, 0.5, 0.5], ["Co", "2h", 0.5, 0.5, 0.1012], ["Co", "2h", 0.5, 0.5, 0.3014], ["Al", "2g", 0, 0, 0.1986], ["Al", "2g", 0, 0, 0.4001]], "relaxed_in": "r²SCAN", "starting_structure": "a calculated one from the Alexandria database"}, "ground_state": {"method": "r²SCAN", "program": "dft", "energy_above_hull_meV_per_atom": 16, "magnetic_order": "ferrimagnetic", "kind_of_order_is_decided_in_this_method": false}, "notes_on_the_results": {"notes": ["The free electrons' plasma energy is 3.28 eV (3.6 across c and 2.5 along c). The plasmon is given for light polarised across c, where the crystal conducts best. That polarisation's ε₁ first rises through zero at 1.76 eV, but with an ε₂ of 15 that is too damped to count as a plasmon. The lowest zero that is sharp, or has little loss, is the plasmon at 18.51 eV.", "Up to 8 eV, the mean ε₂ of the transitions between bands has a local peak of 12 at 5.3 eV. For light polarised across c, the ε₂ of the transitions between bands is already over 1 at 0.3 eV, the lowest energy that is looked at, so no onset is given. A clear window, in which it stays under 1 just above the plasmon, is looked for only where the plasmon lies under 5 eV.", "At 633 nm, depending on the polarisation, it reflects 43% across c and 51% along c, a contrast of 8 points.", "Between 0.5 and 5 eV, a small sphere of it in water absorbs with its most prominent peak at 4.24 eV, where its cross-section for each volume is 41 μm² per μm³ and ε is 1.3 + 7.4i for the polarisation that absorbs most. The sphere's plasmon needs ε₁ near −3.5 and a small ε₂.", "From 0.40 eV to 1.76 eV, ε₁ is negative for one polarisation and positive for another, and that is the widest of several such stretches. But to count as hyperbolic it has to be larger in size than ε₂ in both, and no such range is 0.05 eV wide. Within that stretch it comes nearest at 0.52 eV, where ε is −15 + 46i across c and 13 + 39i along c.", "The remaining notes are on the crystal's structure and ground state.", "The magnetic order is undecided, since the lowest states are too close to rank with confidence."]}, "run_times": {"this_property": ["r²SCAN single point with independent-particle optics (10 atoms, 784 k-points, 68 empty bands, spin-polarised): 26 min on 4 vCPUs (AMD EPYC)."]}}